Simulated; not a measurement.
{"film": "amorphous In–Ga–Zn oxide (In:Ga:Zn = 2:2:1)", "defect": "one added H", "method": "Plane-wave PAW DFT in VASP 6.6.1, with the potentials In_d, Ga_d_GW, Zn, O and H, at 450 eV, in a periodic amorphous cell of about 72 metal atoms, made self-consistent at the one k-point (¼, ¼, ¼). Each run begins with a rough one in PBEsol, which in a charged cell gives a BRMIX warning, as it starts from neutral atoms. Every run is a single point at a structure that r²SCAN relaxed in our DFT code, in a cell that a learned potential had quenched. A defect's structure is a minimum from a search about one site. It needn't be the lowest there, nor its charge the stable one. The cell has one defect for about 100 O, and a uniform background cancels any charge. Its O are matched to the perfect film's by the least movement, which also names any vacant site, and a distance from the defect is from the nearest of that site and its H. The O K edge is the absorption of X-rays by one O's 1s electron, in the dipole approximation, as the mean of three polarisations. The cell is made self-consistent, without spin, with a whole 1s electron or half of one taken from that O and from the cell, in the meta-GGA r²SCAN or LAK. With that density held, the empty levels are found at four special k-points. A line's energy is its level, plus the cost in total energy of the whole hole in the same functional, plus one constant for each method, which puts crystalline ZnO's highest peak at 537.6 eV, the median of seven published spectra, which span 1.1 eV. Lines are Gaussians, 1 eV wide at half height, and there are no vibrations or excitations of a second electron. Everything is for 528 to 548 eV. The edge is where the cross-section first reaches 0.25 Mb, the mean energy is weighted by it, and a peak is a maximum that stands out by 3% of the highest. An initial-state shift is the depth of r²SCAN's 1s level with no hole, less the mean in the perfect cell. For that, the levels of the half of the atoms that lie furthest from the defect are aligned with the perfect cell's. The O is the hydroxyl's, or at a vacancy the one within 4 Å whose level the vacancy changes most, up or down. It's compared with the O at the same site of the perfect film. A film's spectrum would be the mean over all its O. The initial-state shifts aren't corrected for the charged defect's periodic images or background. In, Ga and Zn count as bonded to O within 2.65, 2.35 and 2.5 Å, and to H within 2.45, 2.2 and 2.25, and H to O within 1.3.", "film's_making": "The film is modelled by 8 cubic, periodic and stoichiometric cells of 168 atoms, with no surface and no hydrogen of their own. A learned potential cooled each from a melt, at 10 K/ps from 1,900 to 700 K, at no pressure. r²SCAN relaxed the cells to zero pressure, though a cube keeps a shear stress of about 1 GPa, and aged them: it put a vacancy (neutral, and +2) or a proton at each O, or a hydride beside each metal atom, relaxed, undid that and relaxed again, and kept any form that was over 0.04 eV lower with no O–O or metal–metal bond. A wider search can still find lower ones. A sputtered or ALD film isn't made so, and its structure may differ.", "known_errors": "At three sites in r²SCAN with a whole hole, a 3×3×3 mesh in place of the four k-points changed the cross-section by 1% on average, and moved the edge and peaks by at most 0.1 eV, though a faint peak can come or go. No larger cell was tried, and no second code has repeated a spectrum.", "lab_check": "Six measured peaks of crystalline β-Ga₂O₃, In₂O₃ and Mg(OH)₂ were compared with our nearest ones. On the scale that we had fixed beforehand, from the highest peaks of ZnO and MgO, r²SCAN's with a whole hole were 1.0 eV off on average, or 30% of the peaks' spacing, which misses our bar of 15%. That matched different peaks of MgO, so after seeing the spectra we set the scale here on ZnO alone. On it the miss is 0.5 eV (15%) with a whole hole in either functional, which is no fresh test. Half a hole does as well on the oxides, but gives no separate first peak in the hydroxide. The heights weren't checked, and we found no measured spectrum of a film like these or of a defect.", "series": "O K edges: added H atoms in amorphous In–Ga–Zn oxide (In:Ga:Zn = 2:2:1)", "cell": {"name": "cell 6, site 159", "atoms_with_no_defect": "In28 Ga28 Zn14 O98", "side_Å": 13.03, "film's_density_g/cm³": 5.88}, "charge": "+1", "hydrogen_is": "a hydroxyl", "atoms_within_4_Å_of_the_defect_or_described_below,_by_their_numbers_in_this_cell,_xyz_in_Å": "H 168: 0.00 0.00 0.00; O 126: -0.94 -0.25 -0.06; O 103: 1.53 -0.96 0.21; In 4: -0.22 -2.40 0.02; In 24: -2.03 1.26 -1.01; Ga 33: 2.35 -0.28 -1.28; O 95: -0.76 -1.91 2.12; O 128: -0.54 1.31 -2.59; In 13: -1.24 -0.04 2.81; O 89: 2.16 1.56 -1.60; O 79: -0.98 3.07 -0.45; In 10: 2.29 -0.85 2.17; O 159: -1.70 1.88 2.07; O 152: 1.50 -0.95 -2.81; O 121: 0.89 0.32 3.24; In 15: 0.50 3.00 -1.92; In 22: -0.21 3.26 1.60; Ga 37: 0.72 0.52 -3.67; O 76: -3.77 0.11 -0.22; O 85: -2.40 -2.93 0.17; O 93: 0.31 -3.47 -1.86; Zn 62: -3.35 -1.77 -1.16; O 154: -2.12 -1.90 -2.80", "about_this_form": ["A wider search in r²SCAN has since found a lower form at this site and charge.", "The film doesn't go back once this defect is undone, so its changes include a lasting rearrangement."], "O": "atom 126", "is": "a hydroxyl's O", "neighbours_(and_how_many_O_each_metal_has)": "In at 2.09 Å (5 O), In at 2.28 Å (6 O); H at 0.977 Å", "from_the_defect_Å": 0.98, "in_the_perfect_film": "In at 2.04 Å (5 O), In at 2.09 Å (5 O), Zn at 2.31 Å (6 O), In at 2.37 Å (6 O)", "moved_from_there_Å": 1.3, "initial-state_shift_in_r²SCAN_eV": 0.46, "of_which_the_change_from_the_perfect_film_eV": 0.47, "absorption_in_the_perfect_film": {"cross-section_in_Mb_at_every_0.5_eV_from_528_eV": {"r²SCAN, whole hole": "0.00 0.00 0.00 0.00 0.02 0.08 0.22 0.53 0.76 0.75 0.73 0.76 0.76 0.73 0.74 0.72 0.69 0.68 0.65 0.63 0.66 0.63 0.49 0.39 0.39 0.39 0.38 0.39 0.41 0.42 0.42 0.42 0.42 0.41 0.41 0.40 0.39 0.38 0.38 0.39 0.40", "r²SCAN, half a hole": "0.00 0.00 0.00 0.01 0.04 0.12 0.27 0.48 0.69 0.81 0.86 0.90 0.82 0.81 0.83 0.83 0.85 0.85 0.83 0.84 0.87 0.74 0.56 0.53 0.52 0.47 0.45 0.46 0.49 0.51 0.52 0.50 0.48 0.47 0.46 0.44 0.43 0.43 0.44 0.45 0.45", "LAK, whole hole": "0.00 0.00 0.00 0.00 0.03 0.11 0.28 0.59 0.72 0.69 0.69 0.73 0.74 0.71 0.73 0.70 0.66 0.64 0.61 0.61 0.65 0.60 0.47 0.38 0.38 0.37 0.37 0.38 0.39 0.40 0.42 0.43 0.42 0.41 0.41 0.39 0.37 0.37 0.37 0.38 0.39"}, "peaks_in_eV_(and_Mb)": {"r²SCAN, whole hole": "532.1 (0.78), 533.8 (0.77), 538.1 (0.66), 543.2 (0.42)", "r²SCAN, half a hole": "533.4 (0.90), 537.9 (0.87), 542.9 (0.52)", "LAK, whole hole": "532.0 (0.72), 533.8 (0.74), 538.0 (0.65), 543.5 (0.43)"}, "edge_eV": {"r²SCAN, whole hole": 531.06, "r²SCAN, half a hole": 530.95, "LAK, whole hole": 530.95}, "mean_energy_eV": {"r²SCAN, whole hole": 538.32, "r²SCAN, half a hole": 538.4, "LAK, whole hole": 538.29}}, "absorption_with_the_defect": {"cross-section_in_Mb_at_every_0.5_eV_from_528_eV": {"r²SCAN, whole hole": "0.00 0.00 0.00 0.00 0.00 0.00 0.00 0.02 0.08 0.24 0.47 0.62 0.70 0.81 0.86 0.76 0.70 0.73 0.74 0.83 0.97 1.03 0.90 0.72 0.68 0.70 0.65 0.55 0.47 0.48 0.49 0.45 0.41 0.37 0.38 0.39 0.41 0.45 0.48 0.46 0.44", "r²SCAN, half a hole": "0.00 0.00 0.00 0.00 0.00 0.00 0.01 0.04 0.13 0.27 0.42 0.55 0.61 0.63 0.61 0.61 0.65 0.70 0.73 0.77 0.95 1.07 0.93 0.78 0.85 0.98 0.91 0.75 0.68 0.69 0.66 0.58 0.50 0.48 0.47 0.48 0.52 0.56 0.56 0.53 0.51", "LAK, whole hole": "0.00 0.00 0.00 0.00 0.00 0.00 0.00 0.02 0.08 0.22 0.45 0.62 0.74 0.86 0.87 0.75 0.70 0.74 0.72 0.80 0.93 0.98 0.86 0.69 0.64 0.65 0.63 0.56 0.48 0.47 0.47 0.45 0.42 0.38 0.38 0.39 0.41 0.44 0.47 0.46 0.44"}, "peaks_in_eV_(and_Mb)": {"r²SCAN, whole hole": "534.9 (0.86), 538.4 (1.04), 547.0 (0.48)", "r²SCAN, half a hole": "538.4 (1.07), 540.6 (0.99), 546.7 (0.56)", "LAK, whole hole": "534.8 (0.89), 538.4 (0.98), 547.1 (0.48)"}, "edge_eV": {"r²SCAN, whole hole": 532.53, "r²SCAN, half a hole": 532.42, "LAK, whole hole": 532.58}, "mean_energy_eV": {"r²SCAN, whole hole": 539.37, "r²SCAN, half a hole": 539.94, "LAK, whole hole": 539.35}}, "change_from_the_perfect_film_eV": {"edge": {"r²SCAN, whole hole": 1.47, "r²SCAN, half a hole": 1.47, "LAK, whole hole": 1.63}, "mean energy": {"r²SCAN, whole hole": 1.05, "r²SCAN, half a hole": 1.53, "LAK, whole hole": 1.07}}, "run_times": ["r²SCAN ground state, with core levels and field gradients, in VASP, 2 runs (168 to 169 atoms): 678 to 792 s each on 16 vCPUs (AMD EPYC, Intel Xeon).", "r²SCAN single point with a core hole, and its absorption at that density, in VASP, 2 runs (168 to 169 atoms): 2,041 to 2,191 s each on 16 vCPUs (AMD EPYC).", "r²SCAN single point with half a core hole, and its absorption at that density, in VASP, 2 runs (168 to 169 atoms): 2,251 to 2,640 s each on 16 vCPUs (AMD EPYC, Intel Xeon).", "LAK single point with a core hole, and its absorption at that density, in VASP, 2 runs (168 to 169 atoms): 2,361 to 2,421 s each on 16 vCPUs (AMD EPYC).", "LAK ground state, with core levels and field gradients, in VASP, 2 runs (168 to 169 atoms): 1,017 to 1,060 s each on 16 vCPUs (AMD EPYC)."]}